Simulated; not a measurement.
{"formula": "TbGa6", "space_group": "P4/nbm", "property": "electric field gradients and quadrupole couplings", "method": {"name": "r²SCAN", "program": "our DFT code", "known_error": "In our tests on 74 crystals, 83 quadrupole couplings of various elements lay typically 10% from the measured ones, and within 25% four times in five, though small ones can be far off."}, "notes": ["The gradients are for atoms at rest. Vzz is the tensor's principal value of largest size. A coupling is the size of eQVzz/h, for the isotope's tabulated quadrupole moment Q (Stone, IAEA, INDC(NDS)-0833, 2021). A site's number counts its element's sites in the structure's order.", "In our tests on five metals of lanthanides with 4f in the core, each relaxed in both codes, our DFT code's and VASP's gradients at atoms other than the lanthanide and Pt differed by up to a quarter, and small ones and their asymmetries by more.", "Any hyperfine field from the 4f moments of Tb is left out.", "The remaining notes are on the crystal's structure and ground state.", "Tb is calculated as trivalent, with its 4f electrons held in the core, so their moment and levels are left out. Its PAW file is pslibrary's, regenerated with an added f projector that was set by agreement with VASP."], "structure": {"origin_choice": 2, "cell": {"a": 5.93, "c": 7.512}, "sites": [["Tb", "2c", 0.75, 0.25, 0], ["Ga", "4g", 0.25, 0.25, 0.1611], ["Ga", "8m", 0.0614, 0.9386, 0.349]], "relaxed_in": "r²SCAN", "starting_structure": "a calculated one from the Materials Project"}, "values": {"sites": {"Tb": {"Vzz_1e21_V_per_m2": null}, "Ga1": {"Vzz_1e21_V_per_m2": -0.73, "asymmetry": 0.0, "Vzz_axis": "along c (towards a neighbouring Ga)", "isotope": "69Ga", "quadrupole_coupling_size_MHz": 3.02, "highest_NQR_line_MHz": 1.51}, "Ga2": {"Vzz_1e21_V_per_m2": -9.79, "asymmetry": 0.64, "Vzz_axis": "towards a neighbouring Ga", "isotope": "69Ga", "quadrupole_coupling_size_MHz": 40.5, "highest_NQR_line_MHz": 21.5}}}, "ground_state": {"method": "r²SCAN", "program": "our DFT code", "energy_above_hull_meV_per_atom": 0, "magnetic_order_without_4f_moments": "none"}, "notes_on_the_results": {"notes": ["In 10²¹ V/m², Vzz comes out as −3.89 (asymmetry 0.00) at Tb. That isn't given as a value, since the 4f electrons are frozen as a round shell, which leaves out their own gradient.", "By Löwdin's projections, Ga1's p orbital along the axis of Vzz holds 0.77 electrons, and the two across it 0.78 each on average; Ga2's p orbital along the axis of Vzz holds 0.78 electrons, and the two across it 0.58 each on average. These counts move charge from anions to cations, so they compare only between sites with like neighbours, and to about 0.03 electron. In our tests an imbalance of under 0.2 electron followed the gradient poorly."]}, "run_times": {"this_property": ["Our DFT code, r²SCAN single point with electric field gradients (14 atoms, 720 k-points): 17 s on 16 vCPUs (AMD EPYC).", "Our DFT code, r²SCAN single point with electric field gradients (14 atoms, 360 k-points): 28 s on 4 vCPUs (AMD EPYC).", "Our DFT code, r²SCAN single point (14 atoms, 360 k-points): 37 s on 4 vCPUs (AMD EPYC).", "Together these used 8.9 vCPU-minutes."]}}